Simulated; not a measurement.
{"formula": "K2Ti2O5", "space_group": "C2/m", "property": "spin–orbit splittings at the band edges", "method": {"name": "r²SCAN with spin–orbit coupling", "program": "dft", "known_error": "In our tests on 11 semiconductors with no atom heavier than tellurium, r²SCAN's split-off energies were typically 5% under the measured ones (in Carrier and Wei, arXiv:cond-mat/0403409), while its gaps are usually too narrow, and its spin splittings have had only one test against measurement (Sakano et al., arXiv:1205.3005)."}, "notes": ["The bands, and so the gap, were made self-consistent with spin–orbit coupling, with no atom moved.", "The crystal has an inversion, which with time reversal keeps every level twofold, so no band's spins are split.", "Coordinates of k are in the reciprocal axes of the conventional cell.", "The remaining notes are on the crystal's structure and ground state.", "In a wide-gap oxide of Ti, V, Nb, Ta, Mo or W, the gap in r²SCAN is typically 0 to 15% below the measured edge of absorption, by our tests."], "values": {"r²SCAN_gap_without_the_coupling_eV": 3.8, "r²SCAN_gap_with_the_coupling_eV": 3.8, "valence_top_at": "Γ", "conduction_bottom_at": "zone-boundary point k = (0, 0, 0.5)", "valence_spin_splitting_meV": 0, "valence_spin_splitting_coefficient_α_eV_Å": 0, "conduction_spin_splitting_meV": 0, "conduction_spin_splitting_coefficient_α_eV_Å": 0}, "structure": {"cell": {"a": 11.369, "b": 3.782, "c": 6.619, "beta": 99.8}, "sites": [["K", "4i", 0.4042, 0, 0.6511], ["Ti", "4i", 0.1476, 0, 0.9066], ["O", "2a", 0, 0, 0], ["O", "4i", 0.1255, 0, 0.6443], ["O", "4i", 0.3226, 0, 0.014]], "relaxed_in": "r²SCAN", "starting_structure": "a calculated one from the Materials Project"}, "ground_state": {"method": "r²SCAN", "program": "dft", "energy_above_hull_meV_per_atom": 0, "magnetic_order": "none"}, "notes_on_the_results": {"notes": ["Without the coupling, neither edge is a threefold level that lies clear of the other bands, so no split-off energy is given."]}, "run_times": {"this_property": ["r²SCAN+SOC single point with band energies (9 atoms, 72 k-points, with a search for the band edges over many further k-points): 9 s on 16 vCPUs (AMD EPYC)."]}}